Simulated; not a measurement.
{"formula": "CoGa2Se4", "space_group": "I-4", "property": "surface energy and band edges", "of": {"face": "(1 1 0)", "terminations": ["half a plane of GaSe2, with Se at 1.88 Å beneath it as cut", "half a plane of GaSe2, with Se at 1.87 Å beneath it as cut"]}, "method": {"name": "r²SCAN on a slab", "program": "dft"}, "notes": ["The cut leaves half of one plane on each side, and a face that ends in a whole plane can have very different values.", "The cut breaks 4.7 Ga–Se (2.42 to 2.43 Å) and 2.3 Co–Se (2.42 Å) bonds per nm², for the two new faces together.", "The slab's two sides differ, so its energy and stress are their means, and any pair of numbers is in the order of the terminations.", "The slab is bare and stoichiometric. A learned potential (PET-OMat) chose its cut.", "The remaining notes are on the crystal's structure and ground state.", "r²SCAN can choose the wrong magnetic order, or give one to a crystal that really has none."], "caution": "Some of these results are doubtful; see the notes after them.", "values": {"mean_surface_energy_J_per_m2": null, "ionisation_energy_eV": null, "electron_affinity_eV": null}, "structure": {"cell": {"a": 5.534, "c": 10.927}, "sites": [["Co", "2a", 0, 0, 0], ["Ga", "2b", 0, 0, 0.5], ["Ga", "2c", 0, 0.5, 0.25], ["Se", "8g", 0.2387, 0.2596, 0.8698]], "relaxed_in": "r²SCAN", "starting_structure": "a calculated one from the Alexandria database", "slab": {"atoms": 70, "thickness_A": 19.6, "surface_cell": {"a": 6.72, "b": 12.95, "gamma": 79.3}}}, "ground_state": {"method": "r²SCAN", "program": "dft", "energy_above_hull_meV_per_atom": 0, "magnetic_order": "antiferromagnetic"}, "notes_on_the_results": {"notes": ["As cut, the slab has an electric field inside, from a polar cut or from charge that passes between its sides, and it wasn't relaxed. Another termination of this face needn't have one. Such a field tilts a slab's levels, and makes its energy depend on its thickness. So its figures are unreliable, and none is given as a value.", "The remaining notes are on the crystal's structure and ground state.", "Without a U, the gap in r²SCAN of a compound with moments on an open d shell can be several times too narrow."], "on_the_method": {"known_error": "None applies, since it gives no value."}}, "run_times": {"this_property": ["The learned potential PET-OMat, first guess at the structure, which DFT may not use (14 atoms): 9 s on 4 vCPUs (Intel Xeon).", "The learned potential PET-OMat, screening and relaxations of candidate slabs, 6 runs: from 59 s (at most 96 atoms, 1 face) to 6.9 min (at most 96 atoms, 13 faces) on 16 vCPUs, summing to 14 min.", "r²SCAN single point, 22 runs (spin-polarised): from 9 s (14 atoms, 32 k-points) to 15 min (42 atoms, 60 k-points, cell with vacuum) on 16 vCPUs, summing to 91 min.", "r²SCAN relaxation in a fixed cell, 2 runs (4 k-points, spin-polarised, cell with vacuum): 3.0 min (56 atoms, 6 steps) and 3.3 min (84 atoms, 7 steps) on 16 vCPUs (AMD EPYC).", "r²SCAN single point with band energies (84 atoms, 9 k-points, bands at 14 k-points, spin-polarised, cell with vacuum): 7.8 min on 16 vCPUs (AMD EPYC).", "r²SCAN single point with band energies (14 atoms, 24 k-points, bands at 1 k-point, spin-polarised): 36 s on 4 vCPUs (Intel Xeon).", "HSE06 single point with band energies (14 atoms, 24 k-points, bands at 5 k-points, spin-polarised): 98 s on 16 vCPUs (AMD EPYC).", "HSE06 single point (56 atoms, 4 k-points, spin-polarised, cell with vacuum): 13 min on 16 vCPUs (AMD EPYC).", "Together these used 36 vCPU-hours.", "These runs were for 6 cuts of its faces together."]}}